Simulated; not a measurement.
{"formula": "HfTiCoCu", "space_group": "F-43m", "property": "plasma frequency and Fermi velocity", "method": {"name": "r²SCAN", "program": "The DFT code and BoltzTraP2 26.3.1", "known_error": "In our tests on 28 metals, its plasma frequencies missed the measured ones by 13% in the median and were mostly too high, most of all in the magnets Fe and FeSn, at 1.7 and 2.6 times the measured."}, "notes": ["BoltzTraP2 interpolated the bands from 752 irreducible k-points. The sums over the Fermi surface are at 300 K, without spin–orbit coupling. The plasma frequency is Drude's, unscreened. All electrons are taken to have one mean free path λ, which isn't calculated. Correlations that make electrons heavier are left out.", "These are the figures of the magnetic order that is given, and can change much with that order.", "The remaining notes are on the crystal's structure and ground state.", "r²SCAN puts the magnetic metals Cr, Fe and Co too low in energy beside many of their compounds, so one that has been made can seem unstable, most of all where that element is among its competing phases.", "r²SCAN can give a metal moments that are too large, or that the real one lacks, and can choose the wrong order."], "values": {"plasma_frequency_eV": 3.92, "rms_fermi_velocity_1e5_m_per_s": 4.4, "resistivity_times_mean_free_path_1e-16_ohm_m2": 15.8, "spin_polarisation_of_current_percent": 81}, "structure": {"cell": {"a": 6.241}, "sites": [["Hf", "4a", 0, 0, 0], ["Ti", "4b", 0.5, 0.5, 0.5], ["Co", "4c", 0.25, 0.25, 0.25], ["Cu", "4d", 0.75, 0.75, 0.75]], "relaxed_in": "r²SCAN", "starting_structure": "a calculated one from the Alexandria database"}, "ground_state": {"method": "r²SCAN", "program": "dft", "energy_above_hull_meV_per_atom": 78, "magnetic_order": "ferrimagnetic"}, "notes_on_the_results": {"notes": ["The mean plasma frequency is 3.72 eV for the majority spin and 1.22 eV for the minority spin, which add in squares. In these sums the two spins have 0.28 and 0.18 states per eV and atom, with root-mean-square velocities of 5.40 and 2.16 × 10⁵ m/s. With one relaxation time, the current's spin polarisation is 81%, in favour of the majority spin."]}, "run_times": {"this_property": ["r²SCAN single point with band energies, 6 runs (4 atoms, 15×15×15 k-mesh, spin-polarised): from 37 s (bands at 56 k-points) to 80 s (bands at 320 k-points) on 4 vCPUs (Intel Xeon), summing to 6.3 min.", "r²SCAN single point with band energies (4 atoms, 15×15×15 k-mesh, bands at 752 k-points, spin-polarised): 22 s on 16 vCPUs (Intel Xeon).", "BoltzTraP2, band interpolation and Boltzmann transport, 4 runs (4 atoms): from 18 s (8 bands, 56 irreducible k-points) to 33 s (8 bands, 752 irreducible k-points) on 4 vCPUs (Intel Xeon), summing to 93 s.", "Together these used 37 vCPU-minutes."]}}